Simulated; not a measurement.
{"material": "amorphous Nb₀.₈Ti₀.₂O₁.₄₆N₀.₆₃ on 4H-SiC", "family": "amorphous insulators on GaN and silicon carbide", "design": {"channel": "4H-SiC", "host": "Nb", "guest": "Ti", "share": 0.2, "nitrogen": 0.3}, "what": "one cell of amorphous Nb₀.₈Ti₀.₂O₁.₄₆N₀.₆₃", "formula": "Nb28Ti7N22O51", "method": "Quenched from the melt with the learned potential PET-MAD, which also gave the vibrations, and relaxed with its cell in r²SCAN (our DFT code). The gap with vibrations is from one snapshot, so its difference from the gap at rest is noisy. A gap is at Γ. It passes over one filled level for every 20 anions, and up to as many empty ones that are spread over fewer than ten atoms. The optical permittivity is from r²SCAN in VASP.", "check_against_measurements": {"summary": "Barriers for holes were compared with 18 photoemission values from three groups, mostly of simple oxides on GaN. A change of insulator within one group's values was 0.63 eV off, against 1.03 eV for predicting no change, but among the metal oxides alone it was hardly better than predicting no change. Barriers for electrons failed the same check (1.6 eV off, no better than no change), and oxynitrides, the interface's own dipole and the other properties are unchecked.", "properties": {"barrier for holes": {"bar": "missed, with an error in a change of 0.63 eV, where 0.5 was allowed and predicting no change gives 1.03", "least_change_taken_as_resolved": "0.65 eV"}}, "failed": {"barrier for electrons": "an error in a change of 1.63 eV, against a bar of 0.50 and 1.60 for predicting no change"}}, "known_limit": "Against 12 measured cases on GaN and SiC, ten of this method's conduction edges were within about 0.8 eV, as often high as low. MgO's was about 3 eV too low, and that of an oxide of Al and Ti 1.5 eV too high. So a change in the barrier for electrons between insulators was no better than predicting none.", "caveats": ["By our own rule, a cell is partly crystallised if its cations' strongest Bragg peak is over half a perfect crystal's. Glassy ones have 0.15 to 0.4 of it, and some lie between.", "The hybrid's gaps of these glasses can miss those of real films by about 2 eV either way. Silica's is 9.9 eV against a measured 8.9 (Afanas'ev and Stesmans, 2000), and MgO's barriers on GaN are 2.3 eV for holes and 0.1 for electrons, against a measured 1.2 and 2.8 (Supardan and colleagues, 2019)."], "quench_ps": 15.0, "partly_crystallised": false, "gap_ev": {"r2scan": 2.381, "hse06": 3.156, "dielectric_dependent_pbe0": 3.247, "dielectric_dependent_pbe0_with_vibrations": 3.139}, "cations": {"Nb": {"anions_around": 5.643, "median_bond_angstrom": 2.006}, "Ti": {"anions_around": 5.429, "median_bond_angstrom": 1.951}}, "largest_force_left_ev_angstrom": 0.059, "structure_from_learned_potential": {"lattice_angstrom": [[11.672, 0.0, 0.0], [0.0, 11.672, 0.0], [0.0, 0.0, 11.672]], "sites_fractional": [["N", 0.6937, 0.3346, 0.5248], ["O", 0.9558, 0.2268, 0.8434], ["Nb", 0.8805, 0.0963, 0.2044], ["O", 0.2187, 0.9962, 0.1174], ["N", 0.7389, 0.9982, 0.2257], ["O", 0.5247, 0.9381, 0.1937], ["N", 0.5457, 0.989, 0.7558], ["O", 0.5858, 0.9193, 0.5538], ["N", 0.4658, 0.2319, 0.6204], ["Nb", 0.7905, 0.848, 0.2451], ["N", 0.6657, 0.7929, 0.7995], ["Nb", 0.1042, 0.2961, 0.8176], ["N", 0.7918, 0.872, 0.957], ["O", 0.8812, 0.0416, 0.4638], ["O", 0.7489, 0.8135, 0.3922], ["O", 0.1807, 0.6395, 0.7987], ["O", 0.8659, 0.6494, 0.0241], ["O", 0.7819, 0.3642, 0.7522], ["Ti", 0.6059, 0.0755, 0.1511], ["O", 0.294, 0.8083, 0.9503], ["O", 0.3121, 0.7952, 0.4925], ["O", 0.0608, 0.8953, 0.5383], ["Ti", 0.5605, 0.0624, 0.5984], ["Nb", 0.4914, 0.5509, 0.2969], ["Nb", 0.4684, 0.483, 0.0208], ["Nb", 0.7082, 0.7114, 0.9554], ["N", 0.0769, 0.7659, 0.0869], ["O", 0.4206, 0.5013, 0.584], ["O", 0.6241, 0.5642, 0.9904], ["N", 0.9437, 0.9149, 0.2628], ["Nb", 0.2419, 0.9474, 0.5338], ["Nb", 0.1647, 0.8762, 0.0147], ["Ti", 0.3181, 0.692, 0.847], ["Nb", 0.998, 0.574, 0.3973], ["Nb", 0.0475, 0.8884, 0.7167], ["O", 0.463, 0.6137, 0.14], ["O", 0.1226, 0.473, 0.3861], ["N", 0.0715, 0.918, 0.8878], ["O", 0.1085, 0.4262, 0.734], ["Nb", 0.6792, 0.4474, 0.8535], ["N", 0.4004, 0.7449, 0.7212], ["N", 0.7685, 0.6459, 0.5652], ["Nb", 0.2992, 0.1925, 0.6066], ["Nb", 0.8357, 0.3868, 0.5958], ["O", 0.3426, 0.7931, 0.1987], ["O", 0.4995, 0.4157, 0.1866], ["O", 0.9124, 0.6474, 0.2663], ["Nb", 0.659, 0.6859, 0.4553], ["Nb", 0.2569, 0.7726, 0.3314], ["O", 0.1286, 0.6907, 0.311], ["Nb", 0.9061, 0.9773, 0.9183], ["N", 0.7741, 0.0919, 0.8729], ["N", 0.4565, 0.385, 0.4071], ["Nb", 0.5333, 0.3725, 0.5771], ["O", 0.9311, 0.5217, 0.681], ["O", 0.3215, 0.158, 0.3205], ["N", 0.9858, 0.7398, 0.7269], ["O", 0.1747, 0.2225, 0.1513], ["Ti", 0.0941, 0.587, 0.6782], ["Nb", 0.4174, 0.2967, 0.2812], ["O", 0.7396, 0.1661, 0.1014], ["O", 0.2571, 0.3193, 0.5268], ["O", 0.2133, 0.9048, 0.688], ["N", 0.929, 0.0013, 0.7293], ["O", 0.9325, 0.2623, 0.1246], ["O", 0.8974, 0.4656, 0.4537], ["Nb", 0.8424, 0.656, 0.7055], ["Nb", 0.5122, 0.7865, 0.1545], ["N", 0.5364, 0.7074, 0.5553], ["O", 0.5821, 0.4408, 0.7198], ["O", 0.379, 0.0359, 0.5644], ["O", 0.1758, 0.1006, 0.5374], ["O", 0.5699, 0.0402, 0.0015], ["Nb", 0.2722, 0.4763, 0.457], ["N", 0.2203, 0.5732, 0.5743], ["Nb", 0.0091, 0.974, 0.4], ["Nb", 0.1975, 0.0946, 0.2426], ["O", 0.1347, 0.335, 0.9607], ["Nb", 0.8495, 0.2325, 0.9979], ["N", 0.7566, 0.5952, 0.8331], ["Nb", 0.6505, 0.9701, 0.8835], ["O", 0.5225, 0.1881, 0.211], ["O", 0.5482, 0.7178, 0.3041], ["N", 0.9411, 0.0589, 0.0549], ["O", 0.7164, 0.1065, 0.6382], ["Nb", 0.9892, 0.6367, 0.1201], ["O", 0.6293, 0.5397, 0.387], ["O", 0.0241, 0.6519, 0.526], ["Ti", 0.3856, 0.6605, 0.5799], ["O", 0.6989, 0.7567, 0.1414], ["O", 0.2796, 0.3826, 0.2556], ["O", 0.2266, 0.2054, 0.7531], ["N", 0.8954, 0.2408, 0.5894], ["O", 0.4005, 0.5775, 0.9093], ["O", 0.5461, 0.3736, 0.9361], ["N", 0.3539, 0.6042, 0.3742], ["Nb", 0.7614, 0.1763, 0.4702], ["O", 0.8163, 0.2059, 0.3236], ["O", 0.7794, 0.3704, 0.9687], ["Nb", 0.5478, 0.8265, 0.6926], ["O", 0.5533, 0.7887, 0.995], ["O", 0.0406, 0.1134, 0.304], ["N", 0.1936, 0.9375, 0.3596], ["Ti", 0.8481, 0.1381, 0.7225], ["O", 0.32, 0.4139, 0.0434], ["O", 0.0818, 0.5015, 0.1203], ["Ti", 0.1898, 0.3807, 0.1161], ["O", 0.6134, 0.1211, 0.4504]]}, "structure_after_r2scan": {"lattice_angstrom": [[11.391, 0.098, -0.06], [0.098, 11.441, 0.052], [-0.06, 0.052, 11.84]], "sites_fractional": [["N", 0.6903, 0.3323, 0.5174], ["O", 0.9723, 0.2372, 0.8602], ["Nb", 0.8793, 0.0911, 0.2053], ["O", 0.2291, 0.0019, 0.1137], ["N", 0.7367, 0.9854, 0.2202], ["O", 0.5087, 0.9409, 0.1839], ["N", 0.5592, 0.9621, 0.7539], ["O", 0.6097, 0.9019, 0.5516], ["N", 0.4676, 0.2418, 0.6108], ["Nb", 0.795, 0.8314, 0.252], ["N", 0.7034, 0.7837, 0.8122], ["Nb", 0.1164, 0.3117, 0.8222], ["N", 0.8059, 0.8718, 0.9686], ["O", 0.8818, 0.0402, 0.4681], ["O", 0.7527, 0.8025, 0.396], ["O", 0.2171, 0.6591, 0.7442], ["O", 0.8792, 0.6498, 0.0328], ["O", 0.7756, 0.3326, 0.7534], ["Ti", 0.6079, 0.0727, 0.1467], ["O", 0.3195, 0.8113, 0.9408], ["O", 0.2775, 0.7793, 0.4872], ["O", 0.0697, 0.8988, 0.544], ["Ti", 0.568, 0.0446, 0.5943], ["Nb", 0.4929, 0.5583, 0.3017], ["Nb", 0.4756, 0.4745, 0.032], ["Nb", 0.728, 0.7014, 0.9667], ["N", 0.1009, 0.7589, 0.0667], ["O", 0.4011, 0.506, 0.5743], ["O", 0.6136, 0.5665, 0.981], ["N", 0.9465, 0.9056, 0.2705], ["Nb", 0.253, 0.9395, 0.536], ["Nb", 0.1882, 0.8794, 0.0085], ["Ti", 0.3293, 0.678, 0.8544], ["Nb", 0.9698, 0.5775, 0.3934], ["Nb", 0.0548, 0.895, 0.7194], ["O", 0.4629, 0.6202, 0.1389], ["O", 0.0988, 0.4765, 0.382], ["N", 0.0877, 0.9236, 0.8863], ["O", 0.099, 0.4455, 0.7395], ["Nb", 0.6764, 0.4426, 0.8449], ["N", 0.4472, 0.6955, 0.7548], ["N", 0.7092, 0.6957, 0.6062], ["Nb", 0.3018, 0.1948, 0.6008], ["Nb", 0.8277, 0.389, 0.5989], ["O", 0.3333, 0.7945, 0.1925], ["O", 0.5322, 0.429, 0.1943], ["O", 0.8965, 0.6548, 0.2582], ["Nb", 0.617, 0.7215, 0.4696], ["Nb", 0.2477, 0.7627, 0.3187], ["O", 0.1096, 0.6907, 0.2848], ["Nb", 0.9163, 0.9807, 0.9244], ["N", 0.7805, 0.0908, 0.8792], ["N", 0.4483, 0.3932, 0.3921], ["Nb", 0.531, 0.3828, 0.5617], ["O", 0.9079, 0.5341, 0.6654], ["O", 0.3244, 0.1612, 0.3073], ["N", 0.9856, 0.7431, 0.7266], ["O", 0.156, 0.2212, 0.1507], ["Ti", 0.0803, 0.5968, 0.6586], ["Nb", 0.417, 0.3034, 0.2585], ["O", 0.7402, 0.1622, 0.1005], ["O", 0.2506, 0.3197, 0.5172], ["O", 0.2298, 0.9068, 0.6886], ["N", 0.9384, 0.0121, 0.7332], ["O", 0.928, 0.2654, 0.131], ["O", 0.8658, 0.4746, 0.4526], ["Nb", 0.8255, 0.6775, 0.7214], ["Nb", 0.5149, 0.7881, 0.1424], ["N", 0.478, 0.7382, 0.5519], ["O", 0.5934, 0.4555, 0.701], ["O", 0.3931, 0.0319, 0.564], ["O", 0.184, 0.0967, 0.5282], ["O", 0.5697, 0.0449, 0.9967], ["Nb", 0.2632, 0.4716, 0.4361], ["N", 0.1974, 0.5734, 0.552], ["Nb", 0.0131, 0.9711, 0.4035], ["Nb", 0.1995, 0.0841, 0.2458], ["O", 0.1753, 0.354, 0.9552], ["Nb", 0.8549, 0.2342, 0.0002], ["N", 0.7767, 0.5772, 0.8466], ["Nb", 0.6553, 0.9602, 0.8914], ["O", 0.5312, 0.1901, 0.2177], ["O", 0.5442, 0.7298, 0.3043], ["N", 0.952, 0.0566, 0.0642], ["O", 0.7174, 0.1091, 0.6435], ["Nb", 0.0114, 0.6415, 0.1303], ["O", 0.6049, 0.5594, 0.4284], ["O", 0.996, 0.6683, 0.5126], ["Ti", 0.3465, 0.6535, 0.6122], ["O", 0.6953, 0.7429, 0.1433], ["O", 0.2573, 0.3843, 0.2713], ["O", 0.2295, 0.216, 0.7443], ["N", 0.9026, 0.2466, 0.5884], ["O", 0.3554, 0.5489, 0.9479], ["O", 0.5388, 0.3741, 0.9241], ["N", 0.3388, 0.6038, 0.3488], ["Nb", 0.7638, 0.1745, 0.4672], ["O", 0.8085, 0.2044, 0.3221], ["O", 0.7717, 0.3679, 0.9674], ["Nb", 0.5734, 0.7983, 0.6963], ["O", 0.5691, 0.8076, 0.9895], ["O", 0.0372, 0.1118, 0.3069], ["N", 0.196, 0.9396, 0.354], ["Ti", 0.8433, 0.1534, 0.7255], ["O", 0.3609, 0.3538, 0.0947], ["O", 0.0858, 0.4966, 0.1202], ["Ti", 0.1934, 0.3662, 0.1233], ["O", 0.6175, 0.1056, 0.4521]]}, "run_times": ["r²SCAN and HSE06 on the channel's crystal in our DFT code (8 atoms): 8 s on 16 vCPUs (Intel Xeon).", "melt, quench and vibrations of the glass with PET-MAD, 6 runs (108 atoms): 1,776 to 2,561 s each on 4 vCPUs (AMD EPYC).", "r²SCAN relaxation of the glass in our DFT code, 6 runs (108 atoms): 323 to 828 s each on 16 vCPUs (AMD EPYC, Intel Xeon).", "levels of the glass in our DFT code, once with HSE06 and twice with dielectric-dependent PBE0, 6 runs (108 atoms): 429 to 941 s each on 16 vCPUs (AMD EPYC, Intel Xeon).", "melt and quench of the insulator on the channel with PET-MAD, 10 runs (271 atoms): 695 to 1,587 s each on 16 vCPUs (AMD EPYC, Intel Xeon).", "r²SCAN relaxation of the stack in our DFT code, 10 runs (367 atoms): 182 to 690 s each on 16 vCPUs (AMD EPYC, Intel Xeon)."]}